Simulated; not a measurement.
{"formula": "Zr4IrGa", "space_group": "P4/mcc", "property": "Bader charges", "method": {"name": "r²SCAN, with Bader's analysis of the density", "program": "our DFT code", "known_error": "In our tests on over 100 crystals, our DFT code's and VASP's mean charges of an element differed by 0.01 e in the median, and by about 0.3 e at most, in perchlorates, where our DFT code's match a calculation with all the electrons."}, "notes": ["A Bader charge is not an oxidation state: in a salt it's usually smaller, and in an alloy it also counts how the atoms share the space.", "Our own script averages the atoms' charges, and gives any maximum of the density on a bond between two like atoms of a non-metal or metalloid to those atoms.", "Electrons between the atoms, as in an electride, count as an atom's unless the density has a maximum there.", "The values leave out spin–orbit coupling."], "caution": "The crystal's structure or ground state is in some doubt; see the notes after the results.", "values": {"mean_charges_e": {"Zr": 0.97, "Ir": -2.26, "Ga": -1.6}, "mean_basin_volumes_Å3": {"Zr": 18.6, "Ir": 25.4, "Ga": 23.3}}, "structure": {"cell": {"a": 6.621, "c": 5.612}, "sites": [["Zr", "8m", 0.1573, 0.3306, 0], ["Ir", "2a", 0, 0, 0.25], ["Ga", "2c", 0.5, 0.5, 0.25]], "relaxed_in": "r²SCAN", "starting_structure": "a calculated one from the Alexandria database"}, "ground_state": {"method": "r²SCAN", "program": "our DFT code", "energy_above_hull_meV_per_atom": 42, "magnetic_order": "antiferromagnetic", "kind_of_order_is_decided_in_this_method": false}, "notes_on_the_results": {"notes": ["The remaining notes are on the crystal's structure and ground state.", "The magnetic order is undecided, since the lowest states are too close to rank with confidence. DFT often gives a metal weak moments that the real one lacks, so this one's may not be real."]}, "run_times": {"this_property": ["Our DFT code, r²SCAN single point with Bader charges (12 atoms, 360 k-points, spin-polarised): 72 s on 16 vCPUs (AMD EPYC)."]}}